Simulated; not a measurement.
{"formula": "Ti5Pd", "space_group": "P4/mmm", "property": "relaxed structure and formation energy", "method": {"name": "r²SCAN", "program": "dft", "known_error": "On alloys and other crystals with few anions or none in our tests, it missed measured formation enthalpies by 0.05 eV per atom and volumes by 1.5% on average. Its competing phases and elements may have used any of our builds. Put on one zero, their energies agreed within 0.13 meV per atom in nine of ten, but about one magnetic run in fifty ended in another state."}, "notes": ["A learned potential took the relaxation's first steps, and DFT finished it. No distortion of lower symmetry was looked for, except any that an order of spins or orbitals brings, so the crystal may be unstable against one.", "The hull is built from a list of measured and predicted phases of these elements, in the same method. Most of those were relaxed by a learned potential and then loosely by DFT, which in a few left the potential's cell as it was.", "In our tests the cohesive energies of 22 transition metals missed by 0.4 eV per atom on average, and a compound carries its elements' errors in proportion.", "The states at the Fermi level are averaged over about 0.1 eV.", "A label such as Ti1 counts that element's sites, in the structure's order.", "The formation energy is relative to ω-Ti (lower in r²SCAN than its usual form) and fcc Pd (ferromagnetic in r²SCAN, unlike the real metal; the moments lower that metal by about 10 meV per Pd atom).", "r²SCAN can give a metal moments that are too large, or that the real one lacks, and can choose the wrong order."], "values": {"formation_energy_eV_per_atom": -0.175, "energy_above_hull_meV_per_atom": 53, "cohesive_energy_eV_per_atom": 4.76, "band_gap_eV": 0.0, "states_at_fermi_level_per_eV_per_atom": 1.16, "unenhanced_sommerfeld_coefficient_mJ_per_K2_per_mol_of_atoms": 2.72, "density_g_per_cm3": 5.72, "volume_Å3_per_atom": 16.73, "magnetic_order": "antiferromagnetic", "kind_of_order_is_decided_in_this_method": true, "net_moment_μB_per_formula_unit": 0.0, "dimensions_of_bonding": 3, "is_polar": false, "nearest_neighbours_Å": {"Ti–Pd": 2.73, "Ti–Ti": 2.8}, "neighbours": {"Ti1": "12 Ti (8 at 2.88 and 4 at 3.08 Å) [cuboctahedron]", "Ti2": "4 Pd at 2.73 Å and 9 Ti (4 at 2.80, 4 at 3.08 and 1 at 3.30 Å)", "Ti3": "12 Ti (4 at 2.80, 4 at 2.88 and 4 at 3.08 Å)", "Pd": "8 Ti at 2.73 Å and 4 Pd at 3.08 Å"}, "lowest_mixture_of_other_formulas": [{"formula": "Ti3Pd", "space_group": "Pm-3n", "share_of_atoms": 0.667, "formation_energy_eV_per_atom": -0.342, "structure_is_from": "the Materials Project"}, {"formula": "Ti", "share_of_atoms": 0.333}], "energy_above_that_mixture_meV_per_atom": 53}, "structure": {"cell": {"a": 3.078, "c": 10.599}, "sites": [["Ti", "1a", 0, 0, 0], ["Ti", "2g", 0, 0, 0.3446], ["Ti", "2h", 0.5, 0.5, 0.1783], ["Pd", "1d", 0.5, 0.5, 0.5]], "relaxed_in": "r²SCAN", "before_relaxation": {"source": "a calculated one from the Alexandria database", "space_group": "P4/mmm", "cell": {"a": 3.075, "c": 10.584}, "sites": [["Ti", "1a", 0, 0, 0], ["Ti", "2g", 0, 0, 0.3425], ["Ti", "2h", 0.5, 0.5, 0.1768], ["Pd", "1d", 0.5, 0.5, 0.5]]}}, "notes_on_the_results": {"notes": ["Another structure of this formula, one from Alexandria in space group Cmmm, lies 9 meV per atom below the crystal. That structure has a formation energy of −0.184 eV per atom and 16.6 Å³ per atom, and is listed with 6 atoms in its primitive cell. On its own mesh of k-points, that structure's gap is zero in r²SCAN."]}, "run_times": {"relaxation_and_ground_state": ["The learned potential PET-MAD, first guess at the structure, which DFT may not use (6 atoms): 12 s on 4 vCPUs (AMD EPYC).", "r²SCAN single point, 30 runs: from 10 s (6 atoms, 400 k-points, light settings) to 42 s (12 atoms, 200 k-points, spin-polarised, light settings) on 4 vCPUs, summing to 11 min.", "r²SCAN single point, 2 runs (12 atoms, 512 k-points, spin-polarised): 20 to 48 s each on 16 vCPUs (AMD EPYC).", "r²SCAN relaxation, 2 runs (6 atoms, 392 k-points): 18 s (5 steps) and 26 s (6 steps) on 4 vCPUs (Intel Xeon).", "r²SCAN relaxation, 2 runs (12 atoms, spin-polarised): 11 s (196 k-points, 5 steps) and 23 s (243 k-points, 7 steps) on 16 vCPUs.", "r²SCAN single point with band energies (12 atoms, 512 k-points, bands at 115 k-points, spin-polarised): 50 s on 16 vCPUs (Intel Xeon).", "Together these used 88 vCPU-minutes."]}}